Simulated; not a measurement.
{"material": "amorphous SiO₂/largely crystalline HfO₂ with an oxide layer of 75% Na and 25% Dy", "family": "dipole layers between amorphous silica and largely crystalline hafnia", "design": {"dopant": "Na", "codopant": "Dy", "share": 25}, "added_cations_1e14_per_cm2": {"Dy": 1.81, "Na": 5.44}, "method": "Learned potentials made this structure. NEP89 quenched the two films, and PET-MAD relaxed them, and then, with every mass set to 25 u, melted the middle of the stack at 5000 K, held it at 3200 K for 4.5 ps, cooled it to 1400 K in 9 ps and then to 100 K, and relaxed it. r²SCAN in our DFT code at 500 eV (PAW, Γ point, dipole correction) then relaxed it for up to 12 steps, towards 0.12 eV/Å. Atoms tagged 0 stayed where the potentials put them, and those tagged 2 moved as one body. The undoped stacks' and crystalline oxides' values were calculated beforehand in our DFT code, with the same PAW files. A threshold shift is the vacuum step of a blank, which is the same stack with a layer of HfO₂, less this stack's. The learned potential is poor for open 4f shells, so it melted Y in place of Dy, and only the DFT relaxation tells the two apart. There Dy is trivalent, with its 4f electrons held in the core, so their levels are left out of the gap.", "check_against_measurements": "This method missed its check: for six elements, differences between mean shifts were 0.32 V off, where 0.25 was allowed and predicting no change gives 0.44. That supports a large change's direction, and not its size. The other quantities are unchecked. Measured with Dy alone, in other stacks: about −0.25 V from a 1 nm cap, of which an unknown share reached the interface (Van Elshocht et al., Journal of Vacuum Science and Technology B 27, 209, 2009). No measured shift was compared for Na.", "limits": "There is no silicon channel, gate metal or fixed charge, and the layer was put at the interface by hand. The potentials have no explicit long-range electrostatics. PET-MAD's energies favour large dipoles more than r²SCAN's do, so it probably exaggerates differences between layers. The slab's free faces can set its gap. The melt's height is fixed by an assumed volume for each oxide, which the added thickness mostly repeats.", "note": "This is one small glass. Its step scatters from glass to glass by 0.6 to 1.2 V, depending on the layer, so only the mean of many is a prediction. A state's shares are as our DFT code divides it among the atoms, and another division would give other shares.", "caution": "Some of these results are doubtful; see the notes after them.", "zero_of_the_shifts": "The blank only adds HfO₂ to HfO₂, which should shift nothing, yet its vacuum step lies 0.26 ± 0.05 V from that of the stack with no layer, for an unknown cause. So the zero of these shifts is unsure by about that much, and those from the blank were mostly more negative than the measured ones.", "threshold_shift_of_all_cells_V": {"mean": -1.34, "standard_error": 0.082, "cells": 127, "mean_from_the_stack_with_no_layer": -1.087}, "r2SCAN": {"vacuum_step_hafnia_less_silica_eV": -0.742, "slab_gap_eV": 3.888, "highest_filled_state_shares": {"O": 0.95, "Si": 0.0, "Hf": 0.04, "Na": 0.0, "Dy": 0.0}, "lowest_empty_state_shares": {"O": 0.51, "Si": 0.03, "Hf": 0.18, "Na": 0.1, "Dy": 0.17}, "threshold_shift_V": -0.404, "largest_force_left_eV_per_angstrom": 0.462, "dopants": {"Dy": {"effective_coordination_number": 5.85, "oxygen_bond_angstrom": 2.271, "share_of_its_oxygens_on_Si": 0.27, "share_of_its_oxygens_on_Hf": 0.82}, "Na": {"effective_coordination_number": 3.46, "oxygen_bond_angstrom": 2.326, "share_of_its_oxygens_on_Si": 0.74, "share_of_its_oxygens_on_Hf": 0.42}}, "Si_O_Si_bridges": 41, "oxygens_on_one_Si": 14, "O_O_bonds": 0}, "structure_from_the_learned_potentials": {"cell_angstrom": [10.5, 10.5, 28.0], "elements": "O O O O O O O O O Si O O Si Si O Si Si Si O O O O O O O Si O O O O O Si O O O O O O O O O O Si Si Si O Si O O O Si O O O Si Si O O Si Si Si O Si O Si Si O O Si O Si Si O Hf O O Hf Hf Hf O O Hf Hf O O O O Hf O O O O Hf Hf Hf Hf Hf O O O O Hf Hf O O O Hf O Hf O O O Hf Hf O O Hf O O Hf O Hf O O O Hf Hf O O O O O O Hf O O O O O O O O O O O O Na O Dy Na Dy Na O Na O Na O Na", "tags": "01101110110101000101001000100111001000011100110111111101000100000100111121112212122111121122111111222112222212221121222222121221111122122212111111111111111111", "positions_angstrom": [[2.528, 2.356, 7.582], [2.632, 8.481, 10.862], [7.078, 8.335, 13.001], [9.384, 2.866, 5.309], [1.174, 2.114, 9.904], [9.604, 2.88, 11.187], [9.679, 8.481, 13.251], [5.701, 1.542, 7.967], [7.445, 2.921, 9.811], [2.483, 8.732, 9.206], [9.777, 0.232, 5.579], [10.469, 5.24, 12.867], [1.121, 2.605, 8.356], [8.338, 7.915, 13.997], [4.651, 5.591, 5.039], [5.046, 5.304, 8.194], [5.757, 1.38, 6.354], [10.242, 9.575, 9.444], [10.267, 6.33, 7.395], [6.858, 1.837, 15.25], [6.161, 8.542, 7.697], [0.676, 4.146, 8.199], [4.697, 9.112, 12.554], [8.3, 8.687, 6.027], [2.06, 7.514, 8.18], [2.782, 2.344, 5.963], [3.308, 0.573, 11.739], [6.246, 7.569, 5.254], [6.214, 5.723, 7.162], [10.05, 8.226, 10.221], [1.346, 9.865, 9.086], [8.48, 3.887, 10.654], [2.756, 3.814, 5.275], [6.211, 10.37, 5.88], [5.953, 4.141, 14.69], [10.495, 1.789, 7.514], [9.468, 9.701, 8.033], [2.093, 6.323, 5.87], [4.251, 1.66, 5.741], [5.249, 1.753, 10.545], [9.712, 0.368, 10.319], [6.248, 8.522, 10.306], [6.706, 8.83, 6.2], [8.045, 3.649, 5.896], [3.213, 9.486, 12.048], [5.25, 1.862, 13.139], [3.29, 5.213, 5.858], [8.323, 6.293, 14.067], [3.446, 3.336, 11.86], [4.875, 6.602, 9.16], [4.211, 1.972, 11.842], [5.311, 4.021, 9.141], [3.996, 9.123, 8.835], [7.976, 4.672, 11.989], [1.117, 7.121, 6.909], [5.529, 2.505, 14.632], [1.428, 1.684, 5.314], [7.371, 4.934, 5.067], [9.78, 4.975, 8.161], [0.037, 1.597, 10.964], [6.162, 5.963, 5.556], [6.855, 2.518, 5.919], [9.676, 9.382, 6.462], [8.59, 4.231, 7.335], [10.389, 1.69, 5.883], [5.366, 8.229, 9.057], [3.717, 4.89, 7.388], [0.492, 8.458, 6.217], [5.521, 8.03, 13.409], [9.112, 5.065, 9.661], [5.933, 2.516, 9.292], [9.011, 4.914, 13.387], [3.534, 9.098, 22.961], [3.199, 3.717, 16.709], [9.045, 2.904, 17.088], [7.087, 5.569, 19.274], [1.786, 2.697, 22.53], [1.786, 7.946, 22.528], [0.085, 4.074, 17.763], [7.037, 6.657, 22.897], [3.424, 5.848, 19.315], [3.535, 5.282, 21.43], [5.286, 7.945, 22.529], [5.594, 10.42, 17.171], [1.451, 2.598, 17.047], [1.555, 8.322, 17.363], [3.656, 2.609, 18.44], [0.039, 0.032, 21.43], [10.399, 7.908, 19.107], [4.196, 2.388, 15.554], [0.033, 3.848, 22.954], [5.284, 9.412, 21.141], [1.865, 1.609, 18.891], [5.318, 1.196, 18.673], [5.261, 6.201, 18.625], [10.233, 9.327, 17.652], [0.46, 9.943, 13.592], [8.237, 8.353, 17.939], [0.036, 6.658, 22.897], [3.537, 1.408, 22.903], [1.786, 4.161, 21.139], [5.016, 5.858, 15.164], [6.543, 8.664, 16.77], [8.788, 9.416, 21.137], [1.788, 1.435, 20.949], [8.789, 6.687, 20.943], [8.786, 2.695, 22.523], [0.036, 9.099, 22.955], [8.544, 1.666, 18.78], [7.033, 3.846, 22.95], [5.282, 1.433, 20.943], [7.037, 1.406, 22.894], [8.801, 6.654, 18.824], [1.647, 6.783, 18.714], [5.286, 6.684, 20.945], [5.283, 8.138, 15.034], [5.284, 2.696, 22.524], [8.785, 4.164, 21.136], [8.791, 1.436, 20.941], [0.035, 5.281, 21.428], [1.788, 6.683, 20.945], [7.036, 0.03, 21.428], [0.37, 0.111, 19.036], [3.536, 3.849, 22.956], [0.431, 1.089, 12.472], [7.035, 5.281, 21.428], [3.536, 0.031, 21.434], [0.071, 5.449, 19.331], [0.013, 2.701, 19.216], [8.079, 8.723, 15.352], [3.258, 5.048, 15.115], [3.428, 0.236, 19.239], [1.788, 9.41, 21.137], [8.787, 7.948, 22.525], [5.017, 7.995, 18.008], [3.535, 6.656, 22.9], [0.036, 1.407, 22.9], [5.283, 4.163, 21.134], [6.504, 6.44, 16.606], [7.036, 9.097, 22.954], [6.793, 2.642, 18.308], [1.729, 5.227, 17.374], [9.117, 5.458, 17.253], [8.853, 0.373, 17.314], [0.112, 10.423, 15.41], [7.06, 0.332, 19.398], [6.502, 10.328, 11.497], [8.879, 3.715, 14.48], [7.306, 4.233, 16.651], [8.07, 7.316, 10.674], [8.963, 1.586, 15.418], [1.913, 4.203, 13.281], [2.212, 9.176, 13.285], [4.728, 5.166, 11.373], [4.882, 4.773, 17.192], [0.589, 7.047, 11.747], [5.09, 6.493, 13.177], [3.481, 9.433, 17.123]]}, "structure_after_r2SCAN": {"cell_angstrom": [10.5, 10.5, 28.0], "elements": "O O O O O O O O O Si O O Si Si O Si Si Si O O O O O O O Si O O O O O Si O O O O O O O O O O Si Si Si O Si O O O Si O O O Si Si O O Si Si Si O Si O Si Si O O Si O Si Si O Hf O O Hf Hf Hf O O Hf Hf O O O O Hf O O O O Hf Hf Hf Hf Hf O O O O Hf Hf O O O Hf O Hf O O O Hf Hf O O Hf O O Hf O Hf O O O Hf Hf O O O O O O Hf O O O O O O O O O O O O Na O Dy Na Dy Na O Na O Na O Na", "tags": "01101110110101000101001000100111001000011100110111111101000100000100111121112212122111121122111111222112222212221121222222121221111122122212111111111111111111", "positions_angstrom": [[2.528, 2.356, 7.582], [2.544, 8.536, 10.888], [7.129, 8.595, 13.018], [9.384, 2.866, 5.309], [1.137, 2.123, 9.905], [9.519, 2.831, 11.177], [9.731, 8.538, 13.212], [5.701, 1.542, 7.967], [7.459, 2.836, 9.722], [2.484, 8.726, 9.218], [9.777, 0.232, 5.579], [10.309, 5.263, 12.585], [1.121, 2.605, 8.356], [8.362, 7.967, 13.928], [4.651, 5.591, 5.039], [5.046, 5.304, 8.194], [5.757, 1.38, 6.354], [10.281, 9.562, 9.417], [10.267, 6.33, 7.395], [6.328, 2.235, 15.216], [6.161, 8.542, 7.697], [0.676, 4.146, 8.199], [4.742, 9.366, 12.292], [8.3, 8.687, 6.027], [2.06, 7.514, 8.18], [2.782, 2.344, 5.963], [3.109, 0.666, 11.557], [6.246, 7.569, 5.254], [6.214, 5.723, 7.162], [10.129, 8.196, 10.166], [1.372, 9.884, 9.029], [8.435, 3.841, 10.57], [2.756, 3.814, 5.275], [6.211, 10.37, 5.88], [5.478, 4.365, 14.274], [10.495, 1.789, 7.514], [9.468, 9.701, 8.033], [2.093, 6.323, 5.87], [4.251, 1.66, 5.741], [5.214, 1.725, 10.46], [9.709, 0.336, 10.295], [6.374, 8.411, 10.276], [6.706, 8.83, 6.2], [8.045, 3.649, 5.896], [3.17, 9.608, 11.992], [5.054, 1.886, 12.98], [3.29, 5.213, 5.858], [8.228, 6.37, 13.781], [3.42, 3.423, 11.615], [4.866, 6.594, 9.145], [4.08, 2.002, 11.651], [5.356, 4.027, 9.124], [4.028, 9.087, 8.927], [7.784, 4.652, 11.819], [1.117, 7.121, 6.909], [5.049, 2.744, 14.37], [1.428, 1.684, 5.314], [7.371, 4.934, 5.067], [9.78, 4.975, 8.161], [-0.001, 1.582, 10.944], [6.162, 5.963, 5.556], [6.855, 2.518, 5.919], [9.676, 9.382, 6.462], [8.59, 4.231, 7.335], [10.389, 1.69, 5.883], [5.403, 8.179, 9.074], [3.717, 4.89, 7.388], [0.492, 8.458, 6.217], [5.529, 8.283, 13.196], [9.096, 5.038, 9.639], [5.926, 2.513, 9.253], [8.868, 4.964, 13.16], [2.904, 9.107, 22.46], [2.638, 3.965, 16.331], [8.463, 2.831, 16.747], [6.472, 5.542, 18.798], [1.155, 2.706, 22.03], [1.156, 7.955, 22.028], [-0.515, 4.111, 17.286], [6.407, 6.666, 22.396], [2.828, 5.949, 18.76], [2.904, 5.291, 20.93], [4.655, 7.954, 22.028], [4.906, 10.685, 16.687], [0.902, 2.722, 16.552], [0.964, 8.38, 16.839], [3.02, 2.741, 18.02], [-0.591, 0.042, 20.929], [9.797, 7.925, 18.54], [3.593, 2.686, 15.076], [-0.597, 3.857, 22.454], [4.654, 9.422, 20.64], [1.205, 1.661, 18.367], [4.658, 1.352, 18.261], [4.709, 6.397, 18.221], [9.529, 9.3, 17.045], [0.462, 10.006, 13.633], [7.554, 8.436, 17.802], [-0.594, 6.667, 22.396], [2.906, 1.417, 22.402], [1.156, 4.17, 20.638], [4.65, 6.113, 14.852], [6.055, 9.035, 16.599], [8.157, 9.425, 20.636], [1.157, 1.444, 20.448], [8.158, 6.696, 20.442], [8.155, 2.704, 22.023], [-0.594, 9.109, 22.454], [7.958, 1.535, 18.313], [6.402, 3.855, 22.449], [4.652, 1.442, 20.442], [6.406, 1.415, 22.393], [8.185, 6.672, 18.357], [1.028, 6.853, 18.191], [4.655, 6.693, 20.445], [5.133, 8.445, 14.772], [4.653, 2.705, 22.023], [8.155, 4.174, 20.635], [8.161, 1.446, 20.44], [-0.595, 5.29, 20.928], [1.158, 6.692, 20.445], [6.405, 0.039, 20.927], [-0.474, 0.24, 18.462], [2.905, 3.858, 22.456], [0.373, 1.086, 12.457], [6.404, 5.291, 20.928], [2.905, 0.04, 20.934], [-0.528, 5.491, 18.838], [-0.494, 2.796, 18.784], [8.211, 8.57, 15.387], [2.852, 5.406, 14.787], [2.782, 0.305, 18.751], [1.158, 9.419, 20.636], [8.156, 7.957, 22.024], [4.545, 8.26, 17.693], [2.905, 6.666, 22.4], [-0.594, 1.416, 22.4], [4.653, 4.172, 20.634], [5.965, 6.614, 16.367], [6.406, 9.107, 22.453], [6.242, 2.688, 18.081], [1.074, 5.335, 16.835], [8.476, 5.431, 16.804], [7.942, 0.267, 16.714], [-0.236, 10.606, 15.309], [6.394, 0.278, 18.884], [6.669, 10.364, 11.152], [8.712, 3.713, 14.166], [6.637, 4.224, 16.513], [8.202, 7.192, 10.592], [8.433, 1.69, 15.003], [1.795, 4.253, 12.938], [2.284, 9.331, 13.328], [5.227, 4.95, 11.62], [4.409, 4.849, 16.836], [0.679, 7.11, 11.762], [5.063, 6.764, 12.932], [2.908, 9.511, 16.715]]}, "notes_on_the_results": {"known_limit": "Where our DFT code holds a lanthanide's 4f shell in the core, it uses pslibrary's PAW files with an added f projector. That projector was set by agreement with VASP, so a repeat in VASP isn't wholly independent. "}, "run_times": ["melt and quench of 2 cells with the learned potential PET-MAD, 64 runs (158 atoms): 2,603 to 5,170 s each on 4 vCPUs (AMD EPYC, Intel Xeon).", "r²SCAN relaxation in our DFT code, 127 runs (158 atoms): 119 to 779 s each on 16 vCPUs (AMD EPYC, Intel Xeon).", "HSE06 single point in our DFT code, 4 runs (158 atoms): 431 to 1,361 s each on 16 vCPUs (AMD EPYC, Intel Xeon)."]}